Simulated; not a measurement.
{"formula": "Cu2Au4Ge", "space_group": "Cmmm", "property": "electric field gradients and quadrupole couplings", "method": {"name": "r²SCAN", "program": "dft", "known_error": "These runs use's own PAW data, which differ from the ground state's."}, "notes": ["The gradients are for atoms at rest. Vzz is the tensor's principal value of largest size. A coupling is the size of eQVzz/h, for the isotope's tabulated quadrupole moment Q (Stone, IAEA, INDC(NDS)-0833, 2021). A site's number counts its element's sites in the structure's order.", "Spin–orbit coupling is left out, which can move the gradients at and beside Au. In our tests it moved some heavy elements' by next to nothing, and Bi's in Bi₂Se₃ by over half."], "caution": "Some of these results are doubtful; see the notes after them.", "structure": {"cell": {"a": 7.376, "b": 7.49, "c": 4.179}, "sites": [["Cu", "4g", 0.3124, 0, 0], ["Au", "4f", 0.25, 0.25, 0.5], ["Au", "4i", 0, 0.1823, 0], ["Ge", "2c", 0.5, 0, 0.5]], "relaxed_in": "r²SCAN", "starting_structure": "a calculated one from the Alexandria database"}, "values": {"sites": {"Cu": {"Vzz_1e21_V_per_m2": 2.56, "asymmetry": 0.3, "isotope": "63Cu", "quadrupole_coupling_size_MHz": 13.6, "highest_NQR_line_MHz": 6.92}, "Au1": {"Vzz_1e21_V_per_m2": 10.5, "asymmetry": 0.95, "Vzz_axis": "at 80° to its shortest bond (to Ge)", "isotope": "197Au", "quadrupole_coupling_size_MHz": 138, "highest_NQR_line_MHz": 78.8}, "Au2": {"Vzz_1e21_V_per_m2": 7.13, "asymmetry": 0.1, "Vzz_axis": "along c", "isotope": "197Au", "quadrupole_coupling_size_MHz": 94.3, "highest_NQR_line_MHz": 47.2}, "Ge": {"Vzz_1e21_V_per_m2": 4.7, "asymmetry": 0.41, "isotope": "73Ge", "quadrupole_coupling_size_MHz": 22.3, "highest_NQR_line_MHz": 3.66}}}, "ground_state": {"method": "r²SCAN", "program": "dft", "energy_above_hull_meV_per_atom": 95, "magnetic_order": "none"}, "notes_on_the_results": {"notes": ["By Löwdin's projections in the DFT code, Au1's d orbitals hold 9.70 electrons, and dxy + dx²−y² − (dxz + dyz)/2 − dz² is −0.08, with z along the axis of Vzz; Au2's d orbitals hold 9.75 electrons, and dxy + dx²−y² − (dxz + dyz)/2 − dz² is −0.03, with z along the axis of Vzz. These counts move charge from anions to cations, so they compare only between sites with like neighbours, and to about 0.03 electron. A positive imbalance makes Vzz more positive, but uneven p orbitals, which aren't counted, often outweigh it.", "The gradient at Au1 and Au2 is less sure than the known error says. Those of linear gold(I) were 11 to 38% too small, and those of square-planar gold(III) up to 1.9 mm/s off, most of all where the measured one is near zero.", "At Cu and Ge, a coarser mesh of k-points may change the gradient by up to a quarter, or by 0.04 × 10²¹ V/m² where it is small.", "Where the asymmetry is near 1, Vzz's sign and axis say little."]}, "run_times": {"this_property": ["r²SCAN single point with electric field gradients (7 atoms, 3,328 k-points): 2.6 min on 4 vCPUs (Intel Xeon).", "r²SCAN single point with electric field gradients on a coarser k-mesh as a check (7 atoms, 1,584 k-points): 1.7 min on 4 vCPUs (Intel Xeon).", "r²SCAN single point (7 atoms, 800 k-points): 28 s on 4 vCPUs (AMD EPYC).", "Together these used 19 vCPU-minutes."]}}